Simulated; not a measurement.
{"formula": "Cs2VO(P2O7)", "space_group": "Pnma", "property": "lattice thermal conductivity", "of": {"temperature_K": 300}, "method": {"name": "the phonons' Boltzmann equation with three-phonon, four-phonon and isotope scattering but none by spins, and wave-like tunnelling between branches, on forces from r²SCAN+U", "program": "The DFT code, phono3py 4.13 and FourPhonon 1.3, with our own scripts for the force constants", "known_error": "In our tests near 300 K, some in PBEsol, crystals that were too anharmonic for this method or had imaginary modes came out at 0.3 to 4 times the measured value."}, "notes": ["The forces are those of the ferromagnetic state that was calculated, at 0 K. Heat that the spins carry is left out, and so is their scattering of phonons. That scattering would lower the lattice's part, above all where the spins are disordered. In our test at 300 K, MnF₂, MnO and MnTe, and NiO and Fe₂O₃ with a U, came out at 0.7 to 1.4 times their measured conductivities, but Cr₂O₃ at 3.4 times.", "An element's sites are numbered in the order in which the structure lists them.", "Wavevectors q are in the reciprocal axes of the conventional cell.", "The remaining notes are on the crystal's structure and ground state.", "r²SCAN+U can choose the wrong magnetic order, or give one to a crystal that really has none.", "A U can give moments to a compound with one d electron that really has none, as it does the metal SrVO₃, and VO₂, whose ions really pair."], "caution": "Some of these results are doubtful; see the notes after them.", "values": {"conductivity_W_per_m_K": null}, "structure": {"cell": {"a": 13.402, "b": 7.264, "c": 9.542}, "sites": [["Cs", "4c", 0.0946, 0.25, 0.1277], ["Cs", "4c", 0.3997, 0.25, 0.914], ["V", "4c", 0.2879, 0.25, 0.4805], ["P", "8d", 0.1592, 0.0468, 0.7284], ["O", "4c", 0.1636, 0.25, 0.7996], ["O", "4c", 0.3994, 0.25, 0.5396], ["O", "8d", 0.0538, 0.5127, 0.711], ["O", "8d", 0.2154, 0.0631, 0.5882], ["O", "8d", 0.2233, 0.566, 0.8292]], "relaxed_in": "r²SCAN+U (U = 1 eV on V)", "starting_structure": "a measured one from the Crystallography Open Database"}, "ground_state": {"method": "r²SCAN+U", "program": "dft", "energy_above_hull_meV_per_atom": 0, "magnetic_order": "ferromagnetic", "kind_of_order_is_decided_in_this_method": false}, "notes_on_the_results": {"notes": ["The conductivity isn't settled, since the calculation gives its phonons a mean width of 31.8% of their frequencies, counting none as over 100%, which is too wide for the method, whose limit is 8%. That width may be the method's error, since the crystal has stiff bonds, with phonons up to 1253 cm⁻¹, and where such bonds swing, as in a molecular ion, this method can overstate four-phonon scattering. Without four-phonon scattering, whose calculated rates are unsure once they are so high, the mean width would be 7.6%. The fitted force constants give no imaginary phonon.", "The solution itself came to 0.65 W/(m K), as a mean over directions. That and the figures below may be far off, and count as no values. In our tests, crystals that were too anharmonic mostly came out at 0.4 to 0.9 times their measured conductivities, but CuI at 4 times. The force constants were fitted to the forces in 36 randomly displaced supercells, with Born charges found by perturbation theory with PBEsol+U, on the crystal as relaxed in that, with a U of 2.4 eV on V.", "By direction, the solution came to 0.63 W/(m K) along a, 0.68 along b and 0.64 along c.", "The heat capacity is 1.62 MJ/(m³ K). In displacements as large as classical thermal motion's, the cubic forces are 14% of the harmonic ones. The strongest bonds set that figure, which says little of a loosely held atom. Over all the modes, most of which carry little heat, the phonons' widths are on average 31.8% of their frequencies, and would be 7.6% without four-phonon scattering. Four-phonon collisions make 47% of the scattering of those that carry the heat.", "Half of the heat is carried by phonons below 283 cm⁻¹, and nine tenths below 545, in a spectrum that reaches 1253 and whose widest gap runs from 735 to 880. Half is carried by free paths of over 0.37 nm, in modes that hold 9.0% of the heat capacity. Half is carried by phonons that are faster than 1.2 km/s, and half by those that live longer than 0.34 ps. These medians follow whichever modes still carry the heat, so more scattering can raise them.", "By frequency, in steps of 100 cm⁻¹ from zero, the shares of the heat are 21, 21, 9, 24, 10, 9, 1 and 1%, with 4% above 800. By branch, counted from the lowest at each wavevector, the first 6 carry 3, 3, 2, 2, 0 and 0%, and the other 150 together 89%.", "These are the 8 modes with the largest shares of the heat on this mesh of 75 wavevectors, each with its number of equivalent wavevectors, its frequency, speed and lifetime, and their joint share: branch 4 at q = (0, 0, 1/5), ×2, 27 cm⁻¹, 2.5 km/s, 0.96 ps, 1.3%; branch 3 at q = (0, 0, 1/5), ×2, 15 cm⁻¹, 2.0 km/s, 1.3 ps, 1.0%; branch 2 at q = (1/3, 1/5, 0), ×4, 24 cm⁻¹, 1.6 km/s, 0.79 ps, 0.9%; branch 54 at q = (1/3, 1/5, 1/5), ×8, 178 cm⁻¹, 2.4 km/s, 0.27 ps, 0.9%; branch 98 at q = (1/3, 1/5, 1/5), ×8, 489 cm⁻¹, 1.6 km/s, 0.68 ps, 0.7%; branch 97 at q = (1/3, 1/5, 1/5), ×8, 489 cm⁻¹, 1.6 km/s, 0.65 ps, 0.7%; branch 1 at q = (0, 1/5, 0), ×2, 13 cm⁻¹, 1.7 km/s, 0.75 ps, 0.7%; branch 76 at q = (1/3, 0, 1/5), ×4, 305 cm⁻¹, 2.0 km/s, 0.63 ps, 0.6%. The modes nearest Γ also stand for the longer waves that the mesh misses, so their shares, and those of the lowest frequencies, depend on the mesh. The four-phonon rates are sampled at random, so the lifetime and share of a mode that is scattered mostly that way can be far off.", "It would be 24% higher without four-phonon scattering, the same with one isotope of each element, and the same by relaxation times. Tunnelling between modes gives 87% of it, or 0.57 W/(m K), which is left out of the shares of the heat above. In grains of 100 nm, whose walls scatter every phonon, it is 0.65 W/(m K), or 100% as much. That includes 0.57 W/(m K) of tunnelling, which was calculated again with the walls' scattering added to the modes' widths. Of the heat in those grains, tunnelling aside, half is carried below 284 cm⁻¹ and nine tenths below 545, and the lowest three branches carry 8%. With tunnelling, the conductivity within such a grain is 0.63 W/(m K) along a, 0.68 along b and 0.64 along c. Tunnelling isn't calculated again for the mean values without four-phonon scattering and with one isotope of each element, but is held at 0.57 W/(m K).", "By the fitted force constants, the lowest optical mode at Γ is 14 cm⁻¹, with 48% of its kinetic energy on O (16% on O2 and 14% on O3) and 44% on Cs (39% on Cs1); and the lowest mode of the waves that double the cell, at q = (0, 0, 1/2), is 14 cm⁻¹, with 47% of its kinetic energy on O (14% on O2 and 13% on O4) and 36% on Cs (29% on Cs1). Under 40 cm⁻¹ the fit can be off by tens of cm⁻¹, and can hide a weak instability. A mode can be low because its atoms are heavy, so these shares needn't show which atom is held most loosely.", "At 300 K its phonons are strongly damped. Heat then also shifts their frequencies, which is left out, and can change the value by a third or more. The widths and the four-phonon share may be too high, and the conductivity too low, since the crystal has stiff bonds, with phonons up to 1253 cm⁻¹, and where such bonds swing, as in a molecular ion, this method can overstate four-phonon scattering.", "In its harmonic spectrum, by frozen waves, a mode at Γ or on the zone's boundary is too soft, beside the calculation's noise, to be sure of its frequency or that it's real.", "The remaining notes are on the crystal's structure and ground state.", "The magnetic order is undecided, since the lowest states are too close to rank with confidence."]}, "run_times": {"this_property": ["Drawing of randomly displaced supercells: 3 s on 4 vCPUs (AMD EPYC).", "r²SCAN+U single point, 40 runs (spin-polarised): from 45 s (156 atoms, 1 k-point) to 5.4 min (260 atoms, 2 k-points) on 16 vCPUs (Intel Xeon), summing to 79 min.", "PBEsol+U single point, 2 runs (52 atoms, 12 k-points, spin-polarised): 38 to 53 s each on 4 vCPUs (Intel Xeon).", "PBEsol+U single point (52 atoms, 54 k-points, spin-polarised): 42 s on 16 vCPUs (Intel Xeon).", "PBEsol+U search for the lowest filling of the orbitals (52 atoms, 4 k-points, spin-polarised, light settings): 55 s on 4 vCPUs (Intel Xeon).", "PBEsol+U relaxation (52 atoms, 12 k-points, spin-polarised, 8 steps): 67 s on 16 vCPUs (Intel Xeon).", "PBEsol+U single point with band energies, 2 runs (52 atoms, 54 k-points, spin-polarised): 64 s (bands at 4 k-points) and 85 s (bands at 48 k-points) on 16 vCPUs (Intel Xeon).", "PBEsol+U DFPT permittivity and Born charges with their ground state (52 atoms, 16 k-points, further k-points of its own for the field's response, spin-polarised): 3.0 min on 16 vCPUs (Intel Xeon).", "phono3py and FourPhonon, phonon Boltzmann transport with three-phonon scattering and randomly sampled four-phonon processes, after a fit of force constants to given forces (52 atoms, 75 three-phonon q-points): 9.6 min on 16 vCPUs (AMD EPYC).", "Together these used 26 vCPU-hours."]}}